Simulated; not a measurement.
{"formula": "CaBiFeO5", "space_group": "P2_1/c", "property": "relaxed structure and formation energy", "method": {"name": "r²SCAN+U (U = 2.5 eV on Fe)", "program": "dft", "known_error": "On oxides and halides with a U in our tests, it missed measured formation enthalpies by 0.03 eV per atom and volumes by 1% on average. Its competing phases and elements may have used one too. Put on one zero, their energies agreed within 0.13 meV per atom in nine of ten, but about one magnetic run in fifty ended in another state."}, "notes": ["A learned potential took the relaxation's first steps, and DFT finished it. No distortion of lower symmetry was looked for, except any that an order of spins or orbitals brings, so the crystal may be unstable against one.", "The values with spin–orbit coupling rest on a further run, with no atom moved and the spins started along c. All the others leave it out. In our tests on four compounds of Pb, formation energies lay 0.12 eV per atom below measured enthalpies on average without the coupling, and 0.03 below with it.", "The hull is built from a list of measured and predicted phases of these elements, in the same method. Most of those were relaxed by a learned potential and then loosely by DFT, which in a few left the potential's cell as it was.", "The energies of the metals with a U, and of O₂, F₂ and Cl₂, each have a shift that is fitted to measured formation enthalpies.", "A label such as O1 counts that element's sites, in the structure's order.", "The formation energy is relative to fcc Ca, rhombohedral Bi, Fe's fitted energy and O₂'s fitted energy.", "Our list of phases has no other structure of this formula, so none was compared.", "The relaxed crystal is itself among the listed phases, one from the Materials Project.", "In our tests on oxides, the gap in r²SCAN with a U missed measured ones by 0.5 eV on average, and was about as often too wide as too narrow.", "r²SCAN+U can choose the wrong magnetic order, or give one to a crystal that really has none."], "structure": {"cell": {"a": 5.834, "b": 10.418, "c": 8.444, "beta": 106.97}, "sites": [["Ca", "4e", 0.0298, 0.0985, 0.178], ["Bi", "4e", 0.4855, 0.0986, 0.8436], ["Fe", "4e", 0.3883, 0.6181, 0.0605], ["O", "4e", 0.2284, 0.5207, 0.1863], ["O", "4e", 0.2283, 0.7191, 0.5247], ["O", "4e", 0.2858, 0.0449, 0.0136], ["O", "4e", 0.3341, 0.222, 0.3147], ["O", "4e", 0.3492, 0.5469, 0.8448]], "relaxed_in": "r²SCAN+U (U = 2.5 eV on Fe)", "before_relaxation": {"source": "a calculated one from the Materials Project", "space_group": "P2_1/c", "cell": {"a": 5.911, "b": 10.558, "c": 8.582, "beta": 107.39}, "sites": [["Ca", "4e", 0.0319, 0.0967, 0.1789], ["Bi", "4e", 0.485, 0.0987, 0.8434], ["Fe", "4e", 0.3862, 0.6179, 0.0601], ["O", "4e", 0.2243, 0.5214, 0.1848], ["O", "4e", 0.2244, 0.7196, 0.5227], ["O", "4e", 0.2828, 0.0446, 0.0122], ["O", "4e", 0.3345, 0.2204, 0.3156], ["O", "4e", 0.352, 0.5456, 0.8459]]}}, "values": {"formation_energy_eV_per_atom": -1.785, "energy_above_hull_meV_per_atom": 91, "band_gap_eV": 1.24, "gap_is_direct": false, "least_direct_gap_eV": 1.29, "density_g_per_cm3": 5.21, "volume_Å3_per_atom": 15.34, "magnetic_order": "antiferromagnetic", "kind_of_order_is_decided_in_this_method": true, "net_moment_μB_per_formula_unit": 0.0, "formation_energy_with_spin_orbit_eV_per_atom": -1.728, "band_gap_with_spin_orbit_eV": 1.27, "dimensions_of_bonding": 3, "is_polar": false, "nearest_neighbours_Å": {"Fe–O": 1.9, "Bi–O": 2.05, "Ca–O": 2.22}, "neighbours": {"Ca": "6 O at 2.22 to 2.55 Å", "Bi": "6 O at 2.05 to 2.17 Å", "Fe": "5 O (4 at 1.90 to 1.98 and 1 at 2.29 Å) [distorted FeO₅ trigonal bipyramid]", "O1, O2 and O4": "1 Fe at 1.90 to 1.98 Å, 1 Bi at 2.05 to 2.12 Å and 1 Ca at 2.22 to 2.30 Å", "O3": "2 Bi at 2.13 and 2.17 Å and 2 Ca at 2.38 and 2.55 Å", "O5": "2 Fe at 1.92 and 2.29 Å, 1 Bi at 2.16 Å and 1 Ca at 2.49 Å"}, "shortest_distances_of_other_pairs_Å": {"Bi–Fe": 3.09, "Fe–Fe": 3.09, "Bi–Bi": 3.31, "Ca–Fe": 3.47, "Ca–Bi": 3.54, "Ca–Ca": 3.57}, "lowest_mixture_of_other_formulas": [{"formula": "Ca2Bi2O7", "space_group": "Imma", "share_of_atoms": 0.688, "formation_energy_eV_per_atom": -1.955, "structure_is_by_analogy": true}, {"formula": "Fe2O3", "space_group": "R-3c", "share_of_atoms": 0.312, "formation_energy_eV_per_atom": -1.703, "structure_is_from": "the Materials Project"}], "energy_above_that_mixture_meV_per_atom": 91}, "notes_on_the_results": {"notes": ["Through its 6 O, Ca shares edges with 1 Ca, 3 Bi and 1 Fe, and corners with 2 Bi and 3 Fe. Through its 6 O, Bi shares edges with 3 Ca, 1 Bi and 2 Fe, and corners with 2 Ca and 1 Fe. Through its 5 O, Fe shares edges with 1 Ca, 2 Bi and 1 Fe, and corners with 3 Ca and 1 Bi.", "Occupations of the d shells' natural orbitals, out of 1 for each spin, with U = 2.5 eV on Fe: Fe, majority 1.00 × 2, 0.99 × 3 and minority 0.26, 0.21, 0.19, 0.10, 0.07.", "The band gap is indirect, from the zone-boundary point k = (0, 0, 0.5) to Γ. The least direct gap lies at Γ. Here k is in the reciprocal axes of the conventional cell."]}, "run_times": {"relaxation_and_ground_state": ["The learned potential PET-OMat, first guess at the structure, which DFT may not use (32 atoms): 18 s on 4 vCPUs (AMD EPYC).", "r²SCAN+U single point, 20 runs (spin-polarised): from 13 s (32 atoms, 20 k-points, light settings) to 54 s (32 atoms, 90 k-points) on 16 vCPUs (AMD EPYC), summing to 7.7 min.", "r²SCAN+U single point (32 atoms, 20 k-points, light settings): 24 s on 4 vCPUs (AMD EPYC).", "r²SCAN+U relaxation (32 atoms, 40 k-points, spin-polarised, 6 steps): 55 s on 16 vCPUs (AMD EPYC).", "r²SCAN+U single point with band energies, 3 runs (32 atoms, spin-polarised): from 21 s (12 k-points, bands at 14 k-points) to 94 s (90 k-points, bands at 93 k-points) on 16 vCPUs (AMD EPYC), summing to 3.0 min.", "r²SCAN+U+SOC single point with band energies (32 atoms, 12 k-points, bands at 14 k-points): 4.4 min on 16 vCPUs (AMD EPYC).", "Together these used 4.3 vCPU-hours."]}}